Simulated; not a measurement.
{"formula": "C6Te2F12", "space_group": "P2_1/c", "property": "Bader charges", "method": {"name": "r²SCAN+rVV10, with Bader's analysis of the density", "program": "our DFT code", "known_error": "In our tests on over 100 crystals, our DFT code's and VASP's mean charges of an element differed by 0.01 e in the median, and by about 0.3 e at most, in perchlorates, where our DFT code's match a calculation with all the electrons."}, "notes": ["Sites are numbered by element in the order of the structure's list, and are given only where an element's atoms differ by 0.05 e or more.", "A Bader charge is not an oxidation state: in a salt it's usually smaller, and in an alloy it also counts how the atoms share the space.", "Our own script averages the atoms' charges, and gives any maximum of the density on a bond between two like atoms of a non-metal or metalloid to those atoms.", "The values leave out spin–orbit coupling.", "The remaining notes are on the crystal's structure and ground state.", "In a crystal of molecules, the gap in r²SCAN+rVV10 was typically 35 to 45% narrower than by G₀W₀ in our tests."], "values": {"mean_charges_e": {"C": 1.11, "Te": 0.73, "F": -0.68}, "charges_of_unlike_sites_e": {"C1": -0.47, "C2": 1.9, "C3": 1.89}, "mean_basin_volumes_Å3": {"C": 4.9, "Te": 35.9, "F": 14.2}}, "structure": {"cell": {"a": 7.345, "b": 6.936, "c": 11.192, "beta": 106.37}, "sites": [["C", "4e", 0.178, 0.092, 0.0623], ["C", "4e", 0.2325, 0.2023, 0.5373], ["C", "4e", 0.3325, 0.5042, 0.6652], ["Te", "4e", 0.0949, 0.5886, 0.396], ["F", "4e", 0.1093, 0.1265, 0.4365], ["F", "4e", 0.2353, 0.0859, 0.6341], ["F", "4e", 0.2826, 0.6808, 0.6924], ["F", "4e", 0.3744, 0.099, 0.2708], ["F", "4e", 0.4055, 0.1931, 0.5194], ["F", "4e", 0.4944, 0.5245, 0.6317]], "relaxed_in": "r²SCAN+rVV10", "starting_structure": "a measured one from the Crystallography Open Database"}, "ground_state": {"method": "r²SCAN+rVV10", "program": "our DFT code", "energy_above_hull_meV_per_atom": 325, "magnetic_order": "none"}, "notes_on_the_results": {"notes": ["The remaining notes are on the crystal's structure and ground state.", "Its volume ends 11% smaller than in the measured structure from which it began. The calculation leaves out thermal and zero-point expansion."]}, "run_times": {"this_property": ["Our DFT code, r²SCAN+rVV10 single point with Bader charges (40 atoms, 72 k-points): 40 s on 16 vCPUs (Intel Xeon)."]}}